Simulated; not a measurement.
{"formula": "Ag8SiS6", "space_group": "Pna2_1", "property": "an insulator's quasiparticle gap, as photoemission measures it", "method": {"name": "G₀W₀, starting from the crystal as relaxed in r²SCAN", "program": "dft", "settings": {"start": "HSE06"}, "as_run": ["G₀W₀ from HSE06, by the DFT code, on the structure that r²SCAN relaxed in the DFT code, with the screening's full dependence on frequency and without spin–orbit coupling or phonons."], "by_quantity": ["band gap, least direct gap: G₀W₀ from HSE06"], "in_general": "One step of many-body perturbation theory corrects a starting functional's band edges for screened exchange and correlation. Excitons, phonons and spin–orbit coupling, which usually lower absorption edges, are left out. Started from r²SCAN it averaged 0.1 eV above 24 simple solids' measured gaps, and started from HSE06 0.3, scattering by 0.2. Those tests extrapolated the basis, where this calculation takes the DFT code's correction for it, and their errors needn't hold where compact d or f levels form a band edge. The DFT code calculates the quasiparticle levels. Our own scripts extrapolate them in k-points, apply the DFT code's correction for the incomplete basis, interpolate the corrections onto the crystal's denser bands, and for heavy atoms may estimate spin–orbit coupling from its effect in r²SCAN."}, "notes": ["G₀W₀ from HSE06, by the DFT code, on the structure that r²SCAN relaxed in the DFT code, with the screening's full dependence on frequency and without spin–orbit coupling or phonons."], "caution": "Some of these results are doubtful; see the notes after them.", "structure": {"cell": {"a": 15.084, "b": 7.463, "c": 10.571}, "sites": [["Ag", "4a", 0.0125, 0.0155, 0], ["Ag", "4a", 0.0611, 0.2333, 0.2249], ["Ag", "4a", 0.0684, 0.5717, 0.9063], ["Ag", "4a", 0.0888, 0.607, 0.5813], ["Ag", "4a", 0.1325, 0.2682, 0.7569], ["Ag", "4a", 0.2243, 1.0028, 0.9708], ["Ag", "4a", 0.2308, 0.8765, 0.5767], ["Ag", "4a", 0.2404, 0.6299, 0.7915], ["Si", "4a", 0.1233, 0.732, 0.2378], ["S", "4a", 0.0075, 0.7275, 0.1214], ["S", "4a", 0.1137, 0.8259, 0.7559], ["S", "4a", 0.1214, 0.502, 0.3589], ["S", "4a", 0.1204, 0.269, -0.0058], ["S", "4a", 0.1275, 0.9642, 0.3579], ["S", "4a", 0.236, 0.728, 0.1166]], "relaxed_in": "r²SCAN", "starting_structure": "a measured one from the Crystallography Open Database"}, "values": {"band_gap_by_G₀W₀_from_HSE06_in_eV": 2.05, "least_direct_gap_by_G₀W₀_from_HSE06_in_eV": 2.05, "excess_of_the_least_direct_gap_over_the_band_gap_by_G₀W₀_from_HSE06_in_eV": 0}, "notes_on_the_results": {"notes": ["Band gap by G₀W₀: 2.05 eV, direct, at Γ.", "In HSE06, G₀W₀'s two edge states lie 1.67 eV apart. With bare exact exchange in place of HSE06's exchange and correlation they would lie 7.6 eV apart, so screening takes back 5.5 eV. The quasiparticles' weights Z are 0.78 at the top and 0.81 at the bottom.", "Convergence: 4 k-points, with the screening and the empty bands cut off at 100 eV, give an unconverged 1.77 eV between the final edge states. Extrapolating the mesh, from 2 and 4 points, changes that by +0.03 eV. The DFT code's own correction for the incomplete basis, taken from two further runs on that finer mesh, one without it and one with it and with the program's own choice of bands and screening cutoff, changes those states' separation by +0.25 eV. The numerical error is about ±0.25 eV, mostly from the basis. That error's share from the basis isn't measured for this crystal, but is taken as 40% of the correction, and at least 0.25 eV.", "The compact d levels of Ag converge very slowly with the basis in GW, so where they form a band edge, the gap rests on the DFT code's correction for that basis, and may be off by a few tenths of an eV. Spin–orbit coupling changes r²SCAN's gap by under 0.02 eV."], "on_the_method": {"caveats": ["The compact d levels of Ag converge very slowly with the basis in GW, so where they form a band edge, the gap rests on the DFT code's correction for that basis, and may be off by a few tenths of an eV.", "The numerical error is about ±0.25 eV, mostly from the basis. That error's share from the basis isn't measured for this crystal, but is taken as 40% of the correction, and at least 0.25 eV."], "uncertainty_of_the_calculation": {"band gap": "0.25 eV"}}}, "run_times": {"this_calculation": ["G₀W₀@HSE06 quasiparticle energies with their ground state, 2 runs (60 atoms, 3,086 bands, 100 eV screening cutoff): 2.2 min (2 k-points) and 7.3 min (4 k-points) on 60 vCPUs (AMD EPYC).", "G₀W₀@HSE06 quasiparticle energies without the basis correction, with their ground state (60 atoms, 4 k-points, 3,086 bands, 100 eV screening cutoff): 8.3 min on 16 vCPUs (Intel Xeon).", "G₀W₀@HSE06 quasiparticle energies with the basis correction, with their ground state (60 atoms, 4 k-points, 1,899 bands, 101 eV screening cutoff): 4.8 min on 16 vCPUs (Intel Xeon).", "r²SCAN+SOC single point with band energies (60 atoms, 12 k-points, with a search for the band edges over many further k-points): 3.1 min on 16 vCPUs (AMD EPYC).", "Together these used 14 vCPU-hours."]}}